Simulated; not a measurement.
{"series": "Light atoms in amorphous Pd₈₀Si₂₀", "what_changes": "the guest", "about": "These values are gathered from the members' own records, and the series may have further members that aren't given here. A pair of members is compared in the methods that have both. The methods disagree on it if two put it in opposite orders, each by more than any stated margin, and it's otherwise too close to tell if one is within that margin. Signs are counted likewise. A percentage is null where the mean size is within the margin. Agreement between methods doesn't show that they're right.", "quantities": [{"quantity": "the solution energy at a cell's lowest site, from the element's gas (or diamond, or α-boron), in eV", "methods_and_checks": [{"for": ["H"], "about": "Plane-wave PAW DFT in VASP 6.6.1, as means over periodic cells of 100 to 120 atoms that learned potentials quenched. The learned potential PET-MAD-S 1.6 mapped the guest's sites and hops. r²SCAN chose among them, and relaxed the lowest site and the highest saddle. PBEsol and RPBE are single points on those structures, scaled to their own volumes of the host, and may themselves prefer others. No value includes vibrations, and the search can miss a lower site or chain. Between the cells of one glass, the activation energy of diffusion has a standard deviation of about 15%. The solution energy's is 0.06 eV for H in alloys and 0.2 eV in nitrides and carbides (of a typical 0.4 eV), 0.2 to 0.3 eV for N, O and F (about 10%), 0.3 to 0.4 eV for B, C and Cl (35 to 50%), and 0.2, 0.45 and 0.7 eV for He, S and Ar (about 20%). Br's is 0.7 eV, as large as its typical value. A smaller difference between two hosts may be chance. Its check against measurements missed. With zero-point terms, the main method's activation energies for H's hops in Pd–Si, Pd–Cu–Si and Fe–Ni–B were off by +32, +43 and −3%, or 26% on average, for a mark of 25% that was set beforehand. Four of those six measurements are of local hops, and against the two of long-range diffusion ours are about 50 and 80% too high. Near room temperature D was too low in all four glasses, by about 4 times (Fe–Ni–B), 30 (Pd–Si), several hundred or more (Ni–P) and 10⁵ (Ni–Zr, whose samples had less Zr and a few per cent of H). As effective barriers those are 34% too high on average, for the same mark, and their differences between the glasses were worse than a guess of none. In Pd–Si, r²SCAN's solution energy matched one that we derived from an isotherm, which is unsure by about 30%, while PBEsol's was 140% deeper and RPBE's about zero. The measured Fe–Ni glasses mostly had P or Mo too. A sample's H may fill its deepest sites, and against heavily loaded Ni–Zr and Ti–Ni our activation energies are about 70% higher."}, {"for": ["O"], "about": "Plane-wave PAW DFT in VASP 6.6.1, as means over periodic cells of 100 to 120 atoms that learned potentials quenched. The learned potential PET-MAD-S 1.6 mapped the guest's sites and hops. r²SCAN chose among them, and relaxed the lowest site and the highest saddle. PBEsol and RPBE are single points on those structures, scaled to their own volumes of the host, and may themselves prefer others. No value includes vibrations, and the search can miss a lower site or chain. Between the cells of one glass, the activation energy of diffusion has a standard deviation of about 15%. The solution energy's is 0.06 eV for H in alloys and 0.2 eV in nitrides and carbides (of a typical 0.4 eV), 0.2 to 0.3 eV for N, O and F (about 10%), 0.3 to 0.4 eV for B, C and Cl (35 to 50%), and 0.2, 0.45 and 0.7 eV for He, S and Ar (about 20%). Br's is 0.7 eV, as large as its typical value. A smaller difference between two hosts may be chance. This sort of case hasn't been checked against measurements. For H in metallic glasses, the same calculation mostly gave barriers that were too high, by 30 to 80%, and too low a D."}], "members": [{"member": "H", "r²SCAN": -0.14, "PBEsol": -0.34, "RPBE": 0.01}, {"member": "O", "r²SCAN": -0.82, "PBEsol": -0.66, "RPBE": -0.39}], "agreement": {"margin": 0.05, "all methods": {"on_each_member's_sign": {"agree": 1, "disagree": 0, "too_close_to_tell": 1}, "on_each_pair's_order": {"agree": 1, "disagree": 0}}, "PBEsol against r²SCAN": {"on_each_member's_sign": {"agree": 2, "disagree": 0}, "on_each_pair's_order": {"agree": 1, "disagree": 0}, "mean_difference": -0.02, "mean_absolute_difference_as_percent_of_the_mean_size": 37.5, "mean_absolute_difference_in_changes_between_members_as_percent_of_their_mean_size": 52.9}, "RPBE against r²SCAN": {"on_each_member's_sign": {"agree": 1, "disagree": 0, "too_close_to_tell": 1}, "on_each_pair's_order": {"agree": 1, "disagree": 0}, "mean_difference": 0.29, "mean_absolute_difference_as_percent_of_the_mean_size": 60.4, "mean_absolute_difference_in_changes_between_members_as_percent_of_their_mean_size": 41.2}}}, {"quantity": "the activation energy of permeation: the highest saddle on the lowest endless chain, from the element's gas (or diamond, or α-boron), in eV", "methods_and_checks": [{"for": ["H"], "about": "Plane-wave PAW DFT in VASP 6.6.1, as means over periodic cells of 100 to 120 atoms that learned potentials quenched. The learned potential PET-MAD-S 1.6 mapped the guest's sites and hops. r²SCAN chose among them, and relaxed the lowest site and the highest saddle. PBEsol and RPBE are single points on those structures, scaled to their own volumes of the host, and may themselves prefer others. No value includes vibrations, and the search can miss a lower site or chain. Between the cells of one glass, the activation energy of diffusion has a standard deviation of about 15%. The solution energy's is 0.06 eV for H in alloys and 0.2 eV in nitrides and carbides (of a typical 0.4 eV), 0.2 to 0.3 eV for N, O and F (about 10%), 0.3 to 0.4 eV for B, C and Cl (35 to 50%), and 0.2, 0.45 and 0.7 eV for He, S and Ar (about 20%). Br's is 0.7 eV, as large as its typical value. A smaller difference between two hosts may be chance. Its check against measurements missed. With zero-point terms, the main method's activation energies for H's hops in Pd–Si, Pd–Cu–Si and Fe–Ni–B were off by +32, +43 and −3%, or 26% on average, for a mark of 25% that was set beforehand. Four of those six measurements are of local hops, and against the two of long-range diffusion ours are about 50 and 80% too high. Near room temperature D was too low in all four glasses, by about 4 times (Fe–Ni–B), 30 (Pd–Si), several hundred or more (Ni–P) and 10⁵ (Ni–Zr, whose samples had less Zr and a few per cent of H). As effective barriers those are 34% too high on average, for the same mark, and their differences between the glasses were worse than a guess of none. In Pd–Si, r²SCAN's solution energy matched one that we derived from an isotherm, which is unsure by about 30%, while PBEsol's was 140% deeper and RPBE's about zero. The measured Fe–Ni glasses mostly had P or Mo too. A sample's H may fill its deepest sites, and against heavily loaded Ni–Zr and Ti–Ni our activation energies are about 70% higher."}, {"for": ["O"], "about": "Plane-wave PAW DFT in VASP 6.6.1, as means over periodic cells of 100 to 120 atoms that learned potentials quenched. The learned potential PET-MAD-S 1.6 mapped the guest's sites and hops. r²SCAN chose among them, and relaxed the lowest site and the highest saddle. PBEsol and RPBE are single points on those structures, scaled to their own volumes of the host, and may themselves prefer others. No value includes vibrations, and the search can miss a lower site or chain. Between the cells of one glass, the activation energy of diffusion has a standard deviation of about 15%. The solution energy's is 0.06 eV for H in alloys and 0.2 eV in nitrides and carbides (of a typical 0.4 eV), 0.2 to 0.3 eV for N, O and F (about 10%), 0.3 to 0.4 eV for B, C and Cl (35 to 50%), and 0.2, 0.45 and 0.7 eV for He, S and Ar (about 20%). Br's is 0.7 eV, as large as its typical value. A smaller difference between two hosts may be chance. This sort of case hasn't been checked against measurements. For H in metallic glasses, the same calculation mostly gave barriers that were too high, by 30 to 80%, and too low a D."}], "members": [{"member": "H", "r²SCAN": 0.2, "PBEsol": 0.06, "RPBE": 0.32}, {"member": "O", "r²SCAN": 0.62, "PBEsol": 0.56, "RPBE": 0.92}], "agreement": {"margin": 0.05, "all methods": {"on_each_member's_sign": {"agree": 2, "disagree": 0}, "on_each_pair's_order": {"agree": 1, "disagree": 0}}, "PBEsol against r²SCAN": {"on_each_member's_sign": {"agree": 2, "disagree": 0}, "on_each_pair's_order": {"agree": 1, "disagree": 0}, "mean_difference": -0.1, "mean_absolute_difference_as_percent_of_the_mean_size": 24.4, "mean_absolute_difference_in_changes_between_members_as_percent_of_their_mean_size": 19.0}, "RPBE against r²SCAN": {"on_each_member's_sign": {"agree": 2, "disagree": 0}, "on_each_pair's_order": {"agree": 1, "disagree": 0}, "mean_difference": 0.21, "mean_absolute_difference_as_percent_of_the_mean_size": 51.2, "mean_absolute_difference_in_changes_between_members_as_percent_of_their_mean_size": 42.9}}}, {"quantity": "the activation energy of diffusion: the highest saddle on the lowest endless chain, over the lowest site, in eV", "methods_and_checks": [{"for": ["H"], "about": "Plane-wave PAW DFT in VASP 6.6.1, as means over periodic cells of 100 to 120 atoms that learned potentials quenched. The learned potential PET-MAD-S 1.6 mapped the guest's sites and hops. r²SCAN chose among them, and relaxed the lowest site and the highest saddle. PBEsol and RPBE are single points on those structures, scaled to their own volumes of the host, and may themselves prefer others. No value includes vibrations, and the search can miss a lower site or chain. Between the cells of one glass, the activation energy of diffusion has a standard deviation of about 15%. The solution energy's is 0.06 eV for H in alloys and 0.2 eV in nitrides and carbides (of a typical 0.4 eV), 0.2 to 0.3 eV for N, O and F (about 10%), 0.3 to 0.4 eV for B, C and Cl (35 to 50%), and 0.2, 0.45 and 0.7 eV for He, S and Ar (about 20%). Br's is 0.7 eV, as large as its typical value. A smaller difference between two hosts may be chance. Its check against measurements missed. With zero-point terms, the main method's activation energies for H's hops in Pd–Si, Pd–Cu–Si and Fe–Ni–B were off by +32, +43 and −3%, or 26% on average, for a mark of 25% that was set beforehand. Four of those six measurements are of local hops, and against the two of long-range diffusion ours are about 50 and 80% too high. Near room temperature D was too low in all four glasses, by about 4 times (Fe–Ni–B), 30 (Pd–Si), several hundred or more (Ni–P) and 10⁵ (Ni–Zr, whose samples had less Zr and a few per cent of H). As effective barriers those are 34% too high on average, for the same mark, and their differences between the glasses were worse than a guess of none. In Pd–Si, r²SCAN's solution energy matched one that we derived from an isotherm, which is unsure by about 30%, while PBEsol's was 140% deeper and RPBE's about zero. The measured Fe–Ni glasses mostly had P or Mo too. A sample's H may fill its deepest sites, and against heavily loaded Ni–Zr and Ti–Ni our activation energies are about 70% higher."}, {"for": ["O"], "about": "Plane-wave PAW DFT in VASP 6.6.1, as means over periodic cells of 100 to 120 atoms that learned potentials quenched. The learned potential PET-MAD-S 1.6 mapped the guest's sites and hops. r²SCAN chose among them, and relaxed the lowest site and the highest saddle. PBEsol and RPBE are single points on those structures, scaled to their own volumes of the host, and may themselves prefer others. No value includes vibrations, and the search can miss a lower site or chain. Between the cells of one glass, the activation energy of diffusion has a standard deviation of about 15%. The solution energy's is 0.06 eV for H in alloys and 0.2 eV in nitrides and carbides (of a typical 0.4 eV), 0.2 to 0.3 eV for N, O and F (about 10%), 0.3 to 0.4 eV for B, C and Cl (35 to 50%), and 0.2, 0.45 and 0.7 eV for He, S and Ar (about 20%). Br's is 0.7 eV, as large as its typical value. A smaller difference between two hosts may be chance. This sort of case hasn't been checked against measurements. For H in metallic glasses, the same calculation mostly gave barriers that were too high, by 30 to 80%, and too low a D."}], "members": [{"member": "H", "r²SCAN": 0.34, "PBEsol": 0.4, "RPBE": 0.31}, {"member": "O", "r²SCAN": 1.44, "PBEsol": 1.23, "RPBE": 1.31}], "agreement": {"margin": 0.05, "all methods": {"on_each_member's_sign": {"agree": 2, "disagree": 0}, "on_each_pair's_order": {"agree": 1, "disagree": 0}}, "PBEsol against r²SCAN": {"on_each_member's_sign": {"agree": 2, "disagree": 0}, "on_each_pair's_order": {"agree": 1, "disagree": 0}, "mean_difference": -0.075, "mean_absolute_difference_as_percent_of_the_mean_size": 15.2, "mean_absolute_difference_in_changes_between_members_as_percent_of_their_mean_size": 24.5}, "RPBE against r²SCAN": {"on_each_member's_sign": {"agree": 2, "disagree": 0}, "on_each_pair's_order": {"agree": 1, "disagree": 0}, "mean_difference": -0.08, "mean_absolute_difference_as_percent_of_the_mean_size": 9.0, "mean_absolute_difference_in_changes_between_members_as_percent_of_their_mean_size": 9.1}}}]}